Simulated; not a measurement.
{"material": "amorphous Sb₃₃In₁₁Se₅₆", "family": "infrared chalcogenide glasses", "design": {"base": "Se", "second": "Sb", "second_percent": 33, "third": "In", "third_percent": 11, "fourth": null, "fourth_percent": 0}, "nominal_atomic_percent": {"In": 11.0, "Sb": 33.0, "Se": 56.0}, "method": "One cell of this glass, which learned potentials quenched from the melt and DFT then relaxed. One cell's values scatter about the glass's. The melts were cooled under a load, which was chosen to bring six trial glasses near their measured densities. So fast a quench leaves more disorder than a real glass has, and the composition may really crystallise or unmix. VASP then calculated the cells in r²SCAN+rVV10 at one k-point, without spin. A cell counts as relaxed if no force is over 0.15 eV/Å. A learned potential proposes how the ions follow a strain or a field, and directions in which it slides are pinned. That can leave one cell's modulus a fifth too high. The moduli are Voigt's averages, an upper bound. Neighbours are counted within 0.4 Å of the sum of their covalent radii but not across four-membered rings, and their means are over the atoms. The mean bond length averages each kind of bond's median. The formation energy is from the elements' crystals and molecules, whose runs had their own cutoff and k-meshes, with no correction. The electrons' responses are plain r²SCAN's. The spectrum is of independent electrons on a finer mesh, with the empty bands raised by HSE06's shift. Tauc's line is fitted where α is 100,000 to 400,000 per cm. The index is at 1550 nm, from that spectrum alone. The index leaves out the defects' absorption, below the Tauc gap or under 0.25 eV in r²SCAN. A nearly gapless cell's index can be a fifth from the others'.", "check_against_measurements": {"summary": "Against measurements on chalcogenide films and glasses, this method's mean error, and its root-mean-square error in a change, were: density 3% low and 4% (32 cases, and 1 with no value); Young's modulus 14% low and 20% (32 cases); index 7% high and 11% (18 cases); dielectric constant κ 4% high and 24% (8 cases, and 2 with no value); Tauc gap 22% low and 29% (27 cases). Over amorphous materials of all sorts, they were 1% high and 2% for 50 bond lengths, and 1% high and 13% for 53 coordination numbers. Between like materials the Tauc gap did no better than predicting no change. There were too few cases to judge dielectric constant κ. No formation energy or thermal conductivity was compared.", "properties": {"density": {"bar": "met", "least_change_taken_as_resolved": "10%"}, "Young's modulus": {"bar": "missed, with an error in a change of 20%, against a bar of 13% and 44% for predicting no change", "least_change_taken_as_resolved": "22%"}, "refractive index": {"bar": "missed, with an error in a change of 11%, against a bar of 3.5% and 22% for predicting no change", "least_change_taken_as_resolved": "13%"}, "mean bond length": {"bar": "missed, with an error in a change of 2.7% among films, against a bar of 2% and 22% for predicting no change", "least_change_taken_as_resolved": "4%"}, "mean coordination number": {"bar": "missed, with an error in a change of 13% (15% among films), against a bar of 10% and 69% for predicting no change", "least_change_taken_as_resolved": "17%"}}, "failed": {"Tauc gap, between like materials": "an error in a change of 29%, against a bar of 9% and 24% for predicting no change"}}, "atoms_in_the_cell": {"In": 11, "Sb": 33, "Se": 56}, "density_g_per_cm3": 5.328, "youngs_modulus_gpa": 23.728, "mean_coordination": 3.14, "mean_bond_length_angstrom": 2.706, "formation_energy_ev_per_atom": -0.285, "bulk_modulus_gpa": 17.696, "shear_modulus_gpa": 9.294, "failures": [], "structure_from_the_learned_potential": {"cubic_cell_side_angstrom": 14.245, "positions_angstrom": {"In": [[0.783, 10.657, 8.248], [12.164, 11.298, 1.706], [1.629, 10.169, 0.474], [8.811, 7.962, 11.128], [2.949, 1.869, 8.924], [13.323, 9.459, 11.94], [6.031, 0.607, 0.395], [12.19, 14.147, 4.155], [3.636, 8.263, 7.21], [1.221, 6.532, 13.929], [11.976, 5.829, 5.128]], "Sb": [[5.073, 4.045, 13.333], [1.034, 11.294, 4.724], [5.288, 14.027, 11.142], [14.229, 6.735, 8.553], [12.798, 3.648, 1.702], [8.111, 0.043, 5.033], [11.68, 8.182, 8.752], [3.924, 9.218, 2.997], [6.153, 5.793, 9.032], [8.461, 4.155, 11.331], [1.918, 13.485, 2.953], [4.187, 4.03, 1.888], [9.832, 8.781, 4.392], [9.395, 2.65, 1.767], [6.221, 10.53, 0.094], [7.326, 2.506, 3.792], [1.105, 3.681, 3.07], [13.859, 2.87, 6.928], [13.692, 13.303, 12.626], [10.522, 1.093, 12.205], [3.541, 12.925, 7.479], [1.123, 2.813, 12.87], [3.173, 9.022, 11.393], [3.535, 4.592, 6.511], [9.28, 5.566, 2.337], [6.202, 6.714, 13.737], [10.222, 13.444, 8.842], [10.051, 2.525, 6.525], [6.533, 1.113, 7.775], [6.501, 6.651, 5.025], [8.745, 12.245, 3.044], [6.667, 10.76, 5.79], [8.102, 11.511, 11.24]], "Se": [[8.861, 1.357, 9.32], [11.602, 0.349, 6.904], [0.795, 3.199, 9.239], [2.928, 13.663, 10.01], [3.276, 5.988, 8.692], [6.39, 5.572, 2.421], [5.404, 11.128, 11.882], [0.824, 7.607, 10.92], [10.301, 9.483, 1.928], [8.799, 9.863, 13.093], [0.284, 12.523, 1.067], [0.816, 13.087, 7.346], [13.595, 4.626, 13.538], [11.73, 4.167, 7.743], [11.867, 11.543, 13.083], [12.178, 0.183, 10.346], [12.668, 11.564, 4.41], [7.664, 2.529, 13.94], [1.187, 9.267, 3.017], [6.775, 9.303, 3.582], [3.328, 10.332, 8.923], [6.374, 12.89, 8.448], [6.348, 7.986, 7.609], [5.22, 1.435, 2.7], [3.955, 11.435, 1.503], [8.727, 5.968, 13.244], [2.707, 4.841, 12.275], [5.34, 2.375, 9.942], [13.716, 8.512, 0.116], [3.879, 10.387, 5.377], [10.752, 13.569, 1.961], [12.099, 6.009, 2.394], [9.51, 11.183, 5.5], [8.673, 9.966, 9.344], [12.709, 10.538, 9.429], [2.003, 2.197, 0.982], [6.13, 4.279, 6.505], [5.891, 12.969, 4.64], [12.176, 8.411, 5.418], [3.76, 1.194, 6.53], [3.886, 0.42, 13.235], [9.347, 5.246, 5.009], [3.399, 8.172, 14.022], [8.94, 5.793, 9.287], [11.303, 2.469, 4.21], [2.052, 5.963, 2.079], [0.899, 8.454, 6.797], [10.928, 3.584, 11.738], [12.578, 1.057, 13.847], [0.27, 5.08, 5.617], [3.807, 6.701, 4.915], [7.576, 12.782, 0.295], [1.582, 10.982, 12.144], [6.052, 7.559, 11.176], [11.481, 7.522, 11.293], [0.331, 0.913, 4.12]]}}, "structure_relaxed_by_dft": {"cubic_cell_side_angstrom": 14.461, "positions_angstrom": {"In": [[0.901, 10.927, 8.421], [12.393, 11.448, 1.738], [1.782, 10.255, 0.541], [9.059, 8.167, 11.408], [3.175, 2.283, 8.793], [13.676, 9.638, 12.171], [6.031, 0.65, 0.33], [12.348, 14.297, 4.224], [3.718, 8.505, 7.366], [1.316, 6.6, 14.18], [12.052, 5.863, 5.116]], "Sb": [[5.132, 4.143, 13.48], [1.066, 11.481, 4.756], [5.293, 14.34, 11.174], [14.402, 7.027, 8.676], [13.007, 3.63, 1.743], [8.232, 14.403, 5.009], [11.916, 8.589, 8.942], [4.019, 9.111, 3.248], [6.269, 6.03, 9.245], [8.705, 4.31, 11.465], [1.882, 13.656, 2.921], [4.252, 4.069, 1.845], [10.018, 8.874, 4.41], [9.343, 2.618, 1.796], [6.114, 10.782, 0.232], [7.298, 2.421, 3.857], [1.057, 3.76, 3.168], [13.992, 2.889, 6.979], [13.856, 13.482, 12.839], [10.693, 1.137, 12.249], [3.687, 13.09, 7.603], [1.117, 2.891, 13.124], [3.329, 9.205, 11.625], [3.427, 4.607, 7.158], [9.296, 5.527, 2.406], [6.324, 6.836, 13.855], [10.482, 13.598, 8.939], [10.222, 2.439, 6.607], [6.615, 1.092, 7.794], [6.397, 6.667, 5.159], [8.886, 12.367, 3.041], [6.762, 10.842, 5.774], [8.129, 11.633, 11.565]], "Se": [[9.108, 1.208, 9.479], [11.837, 0.312, 6.984], [0.632, 3.091, 9.268], [2.966, 14.159, 9.966], [3.406, 6.391, 9.048], [6.373, 5.571, 2.543], [5.358, 11.28, 12.207], [0.834, 7.786, 10.999], [10.568, 9.566, 1.968], [8.889, 10.006, 13.374], [0.319, 12.626, 1.051], [0.919, 13.273, 7.293], [13.812, 4.683, 13.881], [11.825, 4.138, 7.78], [12.115, 11.637, 13.333], [12.406, 0.106, 10.538], [12.957, 11.688, 4.421], [7.647, 2.669, 14.184], [1.291, 9.386, 3.1], [6.905, 9.357, 3.629], [3.428, 10.599, 9.181], [6.451, 13.103, 8.523], [6.47, 8.157, 7.741], [5.227, 1.39, 2.698], [3.967, 11.612, 1.562], [8.908, 6.073, 13.416], [2.691, 4.937, 12.485], [5.643, 2.308, 10.075], [14.063, 8.591, 0.12], [3.995, 10.55, 5.473], [10.941, 13.692, 1.989], [12.093, 5.974, 2.34], [9.677, 11.283, 5.446], [8.72, 10.141, 9.612], [13.054, 10.861, 9.679], [1.968, 2.244, 1.008], [5.992, 4.386, 6.71], [6.041, 13.053, 4.587], [12.301, 8.435, 5.551], [4.121, 1.052, 6.526], [3.949, 0.713, 13.253], [9.448, 5.249, 5.07], [3.529, 8.214, 14.22], [9.104, 6.029, 9.508], [11.334, 2.369, 4.21], [2.119, 5.996, 2.152], [0.929, 8.726, 6.943], [11.162, 3.625, 11.813], [12.738, 1.046, 13.989], [0.092, 5.154, 5.568], [3.81, 6.955, 5.035], [7.541, 13.008, 0.312], [1.695, 11.116, 12.418], [6.243, 7.78, 11.397], [11.74, 7.768, 11.432], [0.267, 0.877, 4.028]]}}, "run_times": ["melt and quench on a learned NEP in LAMMPS, and an anneal on PET-MAD-S 1.6, 6 runs (100 atoms): 1,189 to 2,197 s each on 4 vCPUs (AMD EPYC).", "r²SCAN+rVV10 relaxation in VASP, 6 runs (100 atoms): 815 to 1,706 s each on 16 vCPUs (AMD EPYC, Intel Xeon).", "r²SCAN response to a field in VASP, 4 runs (100 atoms): 2,097 to 3,940 s each on 16 vCPUs (AMD EPYC).", "r²SCAN+rVV10 force constants in VASP, 4 runs (100 atoms): 498 to 772 s each on 16 vCPUs (AMD EPYC).", "r²SCAN+rVV10 elastic constants in VASP, 6 runs (100 atoms): 589 to 1,588 s each on 16 vCPUs (AMD EPYC, Intel Xeon).", "HSE06 levels in VASP, 4 runs (100 atoms): 148 to 294 s each on 16 vCPUs (AMD EPYC, Intel Xeon).", "r²SCAN optical spectrum in VASP, 4 runs (100 atoms): 462 to 715 s each on 16 vCPUs (AMD EPYC)."]}